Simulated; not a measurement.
{"formula": "Ge4Se9", "space_group": "Pca2_1", "property": "point defect", "of": {"defect": "interstitial H"}, "method": {"name": "HSE06 supercell at one k-point, with the atoms relaxed from where r²SCAN+rVV10 left them after a search in PBEsol, and corrected for its size, with r²SCAN+rVV10's changes of energy in a larger supercell of 208 atoms", "program": "VASP 6.6.1, with our DFT code for the band gap and the permittivities, and pydefect 0.10.1 for the correction", "known_error": "This sort of defect wasn't checked systematically, but donors' levels deeper than 0.1 eV were 0.3 eV from measured ones on average, and anion vacancies' 0.5 eV; those tests had no larger supercell and no relaxation in the hybrid."}, "notes": ["Charges from +1 to −1 were calculated, in a supercell of 104 atoms whose images lie 14.0 Å apart. There, at one mean-value k-point, away from Γ, VASP relaxed 46 defect structures with PBEsol, and then, with r²SCAN+rVV10, the best at each charge that the defect held. A relaxation stops, often at its first step in the second functional, once it is predicted to gain under 4 meV more in the first or 8 meV in the second, and that gain is counted. One that runs out of steps may have up to 50 meV left. The size correction (after Kumagai and Oba) uses a static permittivity taken as 5.4 to 10.0 by axis. In our DFT code's perturbation theory with r²SCAN a polar vibration is too near zero in frequency to fix the permittivity, and that vibration is taken as real and very soft.", "Only its likeliest places were calculated, so a lower one may have been missed. Only the nearest neighbours are listed, so longer bonds may be left out.", "The remaining notes are on the crystal's structure and ground state.", "The gap in r²SCAN+rVV10 is typically 20 to 30% too narrow, by our tests."], "structure": {"cell": {"a": 17.842, "b": 7.03, "c": 12.094}, "sites": [["Ge", "4a", 0.0418, 0.1752, 0], ["Ge", "4a", 0.145, 0.6793, 0.498], ["Ge", "4a", 0.1691, 0.8101, 0.9217], ["Ge", "4a", 0.2261, 0.308, 0.934], ["Se", "4a", 0.0082, 0.329, 0.8312], ["Se", "4a", 0.0436, 0.8386, 0.9793], ["Se", "4a", 0.0525, 0.7569, 0.6317], ["Se", "4a", 0.1093, 0.8286, 0.3295], ["Se", "4a", 0.149, 0.2954, 0.0922], ["Se", "4a", 0.1466, 0.341, 0.4809], ["Se", "4a", 0.1774, 0.5366, 0.8083], ["Se", "4a", 0.2157, 0.0538, 0.8058], ["Se", "4a", 0.2432, 0.7878, 0.0811]], "relaxed_in": "r²SCAN+rVV10", "starting_structure": "a measured one from the Crystallography Open Database"}, "values": {"host_band_gap_eV": 2.36, "stable_charges": [1, -1], "transition_levels": [{"charges": "+1/-1", "above_valence_band_eV": 1.52, "below_conduction_band_eV": 0.83}]}, "ground_state": {"method": "r²SCAN+rVV10", "program": "our DFT code", "energy_above_hull_meV_per_atom": 6, "magnetic_order": "none"}, "notes_on_the_results": {"notes": ["VASP then relaxed the perfect cell and three of the defect's structures in HSE06, on the same lattice but without dispersion forces. The perfect cell's atoms moved by up to 0.04 Å, which gained 0.16 eV, and the defect's structures were given the same moves beforehand. The valence-band top is the perfect cell's highest level, moved by r²SCAN's step from its k-point to the true top. The gap of 2.36 eV is HSE06's by our DFT code on r²SCAN's structure, plus the 0.08 eV by which relaxing widened it at the cell's k-point.", "With r²SCAN+rVV10, VASP also relaxed the states that are stable or nearly so in a larger supercell, of 208 atoms whose images lie 18.5 Å apart, and corrected them likewise. That changed their energies by −0.02 eV at +1, −0.04 eV at 0 and −0.03 eV at −1. HSE06 wasn't run in that cell, and its energies at those charges are given the same changes.", "As the Fermi level rises through the gap, the defect's charge goes from +1 to −1. (+1/−1) lies 1.52 eV above the valence-band top and 0.83 eV below the conduction-band bottom. It takes more than one electron at once (negative U), and there the charge 0 lies 0.35 eV higher.", "Counting from the valence-band top, the study from r²SCAN+rVV10's energies, in HSE06's gap of 2.28 eV on r²SCAN's structure, has (+1/−1) at 1.38 eV.", "At a charge of +1, it has 1 Se at 1.50 Å. At a charge of −1, it has 1 Se at 1.49 Å, and one Se atom has moved 1.0 Å towards it.", "The defect's own relaxation in HSE06 gained 0.01 eV at +1, 0.02 eV at 0 and 0.02 eV at −1.", "From H₂ gas at 1000 K and 1 bar, whatever else that would form, H⁺ costs 0.25 eV with the Fermi level at the valence-band top.", "The following capture's numbers are only for information, and aren't settled, since one of its two states isn't counted as stable. At a charge of 0 the defect can capture an electron from the conduction-band bottom, which frees 1.19 eV. The atoms then rearrange, by 13.7 amu^½ Å in mass-weighted distance, and give 1.19 eV to phonons, which is more than that, so it gives off no light. Of that relaxation, 0.05 eV is the correction for the cell's size, mostly for the ions' polarisation beyond it. The motion and its forces are only those within the cell. An atom moves by 1.5 Å or more, so that distance is too long if a like site lies nearer. By the forces that set off that motion, the phonons' mean energy is 14 meV, and so the Huang–Rhys factor is 88. The two states' parabolas cross 0.00 eV up, which is the classical barrier to capture without light. Any error in HSE06's gap passes into these energies. This capture is at the level (0/−1), 1.17 eV above the valence-band top and 1.19 eV below the conduction-band bottom. That isn't among the levels above, since the state at a charge of 0 misses being stable by 0.35 eV where it comes nearest. In that state, with one unpaired electron and 84% of the atoms' spin on three Se and one Ge, it has 1 Se at 1.50 Å."]}, "run_times": {"this_property": ["Our DFT code, r²SCAN single point (52 atoms, 8 k-points): 72 s on 4 vCPUs (AMD EPYC).", "Our DFT code, r²SCAN single point (52 atoms, 36 k-points): 72 s on 16 vCPUs (AMD EPYC).", "Our DFT code, r²SCAN single point with band energies, 3 runs (52 atoms): from 37 s (8 k-points, bands at 4 k-points) to 88 s (8 k-points, bands at 27 k-points) on 16 vCPUs (AMD EPYC), summing to 2.9 min.", "Our DFT code, HSE06 single point (52 atoms, 4 k-points): 8.1 min on 32 vCPUs (AMD EPYC).", "Our DFT code, r²SCAN DFPT Γ-point phonons, permittivity and Born charges with their ground state (52 atoms, 12 k-points, further k-points of its own for the field's response): 16 min on 16 vCPUs (AMD EPYC).", "pydefect, finite-size charge corrections, 51 runs: 2 to 4 s each on 4 vCPUs, summing to 2.3 min.", "Its runs, timed or not, include those on the perfect crystal, and the semilocal search for the defect's structures."]}}